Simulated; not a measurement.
{"formula": "PtSn2", "space_group": "Pnnm", "property": "Bader charges", "method": {"name": "r²SCAN, with Bader's analysis of the density", "program": "our DFT code", "known_error": "In our tests on over 100 crystals, our DFT code's and VASP's mean charges of an element differed by 0.01 e in the median, and by about 0.3 e at most, in perchlorates, where our DFT code's match a calculation with all the electrons."}, "notes": ["A Bader charge is not an oxidation state: in a salt it's usually smaller, and in an alloy it also counts how the atoms share the space.", "Our own script averages the atoms' charges, and gives any maximum of the density on a bond between two like atoms of a non-metal or metalloid to those atoms.", "Electrons between the atoms, as in an electride, count as an atom's unless the density has a maximum there.", "The values leave out spin–orbit coupling."], "structure": {"cell": {"a": 5.885, "b": 6.634, "c": 3.62}, "sites": [["Pt", "2a", 0, 0, 0], ["Sn", "4g", 0.2005, 0.3639, 0]], "relaxed_in": "r²SCAN", "starting_structure": "a calculated one from the Alexandria database"}, "values": {"mean_charges_e": {"Pt": -1.19, "Sn": 0.6}, "mean_basin_volumes_Å3": {"Pt": 24.7, "Sn": 23.0}}, "ground_state": {"method": "r²SCAN", "program": "our DFT code", "energy_above_hull_meV_per_atom": 24, "magnetic_order": "none"}, "notes_on_the_results": {"notes": ["The remaining notes are on the crystal's structure and ground state.", "The crystal lies 24 meV per atom above another structure of this formula, a measured one (COD 1539835) in space group Fm-3m."]}, "run_times": {"this_property": ["Our DFT code, r²SCAN single point with Bader charges (6 atoms, 600 k-points): 42 s on 4 vCPUs (Intel Xeon)."]}}